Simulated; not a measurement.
{"material": "amorphous Sb₂₂As₁₃P₁₀Se₅₅", "family": "selector and phase-change alloys", "design": {"base": "Se", "second": "P", "second_percent": 10, "third": "As", "third_percent": 13, "fourth": "Sb", "fourth_percent": 22}, "nominal_atomic_percent": {"As": 13.0, "P": 10.0, "Sb": 22.0, "Se": 55.0}, "method": "One cell of this glass, which learned potentials quenched from the melt and DFT then relaxed. One cell's values scatter about the glass's. The melts were cooled under a load, which was chosen to bring six trial glasses near their measured densities. So fast a quench leaves more disorder than a real glass has, and the composition may really crystallise or unmix. VASP then calculated the cells in r²SCAN+rVV10 at one k-point, without spin. A cell counts as relaxed if no force is over 0.15 eV/Å. A learned potential proposes how the ions follow a strain or a field, and directions in which it slides are pinned. That can leave one cell's modulus a fifth too high. The moduli are Voigt's averages, an upper bound. Neighbours are counted within 0.4 Å of the sum of their covalent radii but not across four-membered rings, and their means are over the atoms. The mean bond length averages each kind of bond's median. The formation energy is from the elements' crystals and molecules, whose runs had their own cutoff and k-meshes, with no correction. The electrons' responses are plain r²SCAN's. The spectrum is of independent electrons on a finer mesh, with the empty bands raised by HSE06's shift. Tauc's line is fitted where α is 100,000 to 400,000 per cm. The index is at 1550 nm, from that spectrum alone. The index leaves out the defects' absorption, below the Tauc gap or under 0.25 eV in r²SCAN. A nearly gapless cell's index can be a fifth from the others'.", "check_against_measurements": {"summary": "Against measurements on chalcogenide films and glasses, this method's mean error, and its root-mean-square error in a change, were: density 3% low and 4% (32 cases, and 1 with no value); Young's modulus 14% low and 20% (32 cases); index 7% high and 11% (18 cases); dielectric constant κ 4% high and 24% (8 cases, and 2 with no value); Tauc gap 22% low and 29% (27 cases). Over amorphous materials of all sorts, they were 1% high and 2% for 50 bond lengths, and 1% high and 13% for 53 coordination numbers. Between like materials the Tauc gap did no better than predicting no change. There were too few cases to judge dielectric constant κ. No formation energy or thermal conductivity was compared.", "properties": {"density": {"bar": "met", "least_change_taken_as_resolved": "10%"}, "Young's modulus": {"bar": "missed, with an error in a change of 20%, against a bar of 13% and 44% for predicting no change", "least_change_taken_as_resolved": "22%"}, "refractive index": {"bar": "missed, with an error in a change of 11%, against a bar of 3.5% and 22% for predicting no change", "least_change_taken_as_resolved": "13%"}, "mean bond length": {"bar": "missed, with an error in a change of 2.7% among films, against a bar of 2% and 22% for predicting no change", "least_change_taken_as_resolved": "4%"}, "mean coordination number": {"bar": "missed, with an error in a change of 13% (15% among films), against a bar of 10% and 69% for predicting no change", "least_change_taken_as_resolved": "17%"}}, "failed": {"Tauc gap, between like materials": "an error in a change of 29%, against a bar of 9% and 24% for predicting no change"}}, "atoms_in_the_cell": {"As": 13, "P": 10, "Sb": 23, "Se": 56}, "density_g_per_cm3": 4.769, "youngs_modulus_gpa": 18.573, "mean_coordination": 2.471, "mean_bond_length_angstrom": 2.512, "formation_energy_ev_per_atom": -0.099, "static_dielectric_constant": 16.628, "refractive_index": 3.167, "tauc_gap_ev": 1.236, "bulk_modulus_gpa": 15.694, "shear_modulus_gpa": 7.128, "electronic_dielectric_constant": 9.554, "hse06_gap_between_levels_at_gamma_ev": 1.17, "failures": [], "structure_from_the_learned_potential": {"cubic_cell_side_angstrom": 14.262, "positions_angstrom": {"As": [[8.282, 4.858, 8.353], [1.232, 10.954, 9.692], [0.969, 14.252, 3.526], [8.348, 10.425, 3.246], [7.905, 2.613, 13.41], [9.516, 6.338, 9.989], [10.912, 12.508, 9.92], [10.431, 11.664, 2.97], [11.625, 0.89, 12.28], [8.675, 2.835, 9.718], [1.324, 10.784, 14.169], [3.99, 6.285, 0.797], [2.959, 10.251, 11.312]], "P": [[13.849, 9.516, 13.248], [2.636, 3.343, 2.368], [3.508, 7.568, 13.132], [11.178, 4.214, 13.995], [5.674, 7.494, 5.499], [13.767, 6.198, 12.676], [0.657, 3.66, 3.403], [10.261, 2.631, 1.065], [3.87, 12.436, 11.558], [11.762, 2.947, 2.683]], "Sb": [[7.968, 0.146, 2.998], [3.979, 1.094, 8.34], [14.127, 12.967, 13.808], [6.658, 6.534, 12.44], [5.109, 13.246, 5.219], [5.888, 4.439, 6.96], [5.241, 9.391, 2.452], [8.881, 7.832, 3.906], [12.144, 9.603, 2.585], [1.156, 4.278, 9.856], [2.435, 6.308, 4.948], [13.193, 1.844, 6.094], [13.495, 5.622, 6.745], [13.876, 9.709, 6.028], [10.153, 10.68, 6.81], [1.72, 0.891, 11.513], [5.04, 11.201, 8.354], [4.579, 0.695, 14.117], [9.423, 1.741, 6.281], [12.398, 8.879, 10.17], [9.934, 8.86, 13.8], [0.879, 10.618, 2.588], [8.171, 4.328, 2.222]], "Se": [[6.236, 3.676, 0.537], [7.527, 1.505, 8.086], [5.559, 13.517, 2.656], [0.379, 5.918, 3.373], [0.865, 6.857, 11.056], [4.187, 1.727, 11.748], [1.559, 4.438, 6.561], [10.783, 7.61, 8.411], [2.336, 4.617, 0.448], [11.712, 1.078, 3.896], [10.89, 3.181, 11.963], [0.394, 13.965, 5.835], [14.183, 12.455, 11.017], [1.459, 1.555, 8.718], [0.019, 7.647, 0.164], [0.398, 3.076, 12.023], [13.562, 12.78, 2.481], [9.05, 12.454, 8.388], [11.265, 12.322, 5.108], [12.52, 10.919, 7.931], [4.267, 9.134, 9.677], [11.706, 7.085, 12.064], [4.194, 1.372, 5.708], [7.19, 0.351, 13.676], [4.527, 3.632, 8.917], [6.938, 3.41, 11.294], [2.671, 12.241, 8.112], [6.805, 7.239, 2.435], [4.665, 9.516, 5.078], [4.706, 6.737, 7.438], [9.304, 5.455, 13.995], [7.715, 7.859, 10.449], [11.958, 10.583, 14.125], [3.996, 4.534, 3.702], [7.786, 13.44, 5.438], [13.725, 3.065, 1.548], [10.85, 7.585, 1.597], [5.858, 12.463, 10.446], [7.695, 8.068, 6.322], [4.552, 12.334, 13.703], [5.469, 8.765, 13.429], [9.793, 4.428, 6.606], [10.993, 0.588, 0.377], [1.557, 0.546, 0.034], [2.65, 12.547, 3.368], [3.018, 8.041, 2.183], [4.237, 6.079, 11.558], [8.291, 10.531, 0.858], [11.499, 0.898, 7.785], [11.921, 8.376, 5.0], [7.369, 2.483, 3.968], [10.368, 10.364, 10.95], [9.694, 14.016, 11.398], [0.56, 7.808, 7.501], [12.986, 4.405, 8.966], [11.138, 4.695, 3.711]]}}, "structure_relaxed_by_dft": {"cubic_cell_side_angstrom": 14.361, "positions_angstrom": {"As": [[8.303, 4.877, 8.352], [1.292, 10.866, 9.872], [0.728, 0.095, 3.561], [8.385, 10.494, 3.274], [8.004, 2.639, 13.602], [9.611, 6.357, 9.996], [11.042, 12.674, 9.98], [10.47, 11.724, 2.966], [11.7, 0.977, 12.39], [8.736, 2.974, 9.857], [1.287, 10.864, 14.199], [4.035, 6.241, 0.766], [3.102, 10.29, 11.446]], "P": [[13.868, 9.601, 13.328], [2.631, 3.357, 2.425], [3.563, 7.502, 13.173], [11.292, 4.297, 14.175], [5.725, 7.512, 5.54], [13.747, 6.263, 12.733], [0.665, 3.712, 3.459], [10.437, 2.662, 1.132], [3.916, 12.555, 11.577], [11.888, 2.917, 2.801]], "Sb": [[8.085, 14.303, 3.418], [3.749, 1.025, 8.033], [14.167, 13.027, 13.709], [6.731, 6.457, 12.572], [4.817, 13.246, 5.004], [5.835, 4.438, 6.952], [5.276, 9.349, 2.395], [8.896, 7.87, 3.946], [12.279, 9.731, 2.667], [1.128, 4.506, 9.963], [2.432, 6.43, 4.882], [13.783, 1.713, 6.552], [13.632, 5.745, 6.754], [13.953, 9.797, 6.088], [10.204, 10.798, 6.828], [1.751, 0.986, 11.612], [5.009, 11.272, 8.344], [4.678, 0.687, 14.176], [9.733, 1.565, 6.639], [12.417, 8.98, 10.153], [9.991, 8.988, 13.959], [0.941, 10.947, 2.528], [8.373, 4.27, 2.428]], "Se": [[6.401, 3.591, 0.748], [7.711, 1.435, 8.349], [5.708, 13.655, 2.598], [0.404, 5.976, 3.314], [0.846, 6.93, 11.16], [4.268, 1.661, 11.804], [1.603, 4.594, 6.578], [10.743, 7.761, 8.435], [2.367, 4.568, 0.458], [11.841, 1.18, 4.101], [10.942, 3.277, 12.143], [0.371, 13.724, 5.803], [14.328, 12.529, 11.029], [1.232, 1.562, 8.592], [14.323, 7.705, 0.096], [0.438, 3.208, 12.083], [13.571, 12.946, 2.372], [9.199, 12.609, 8.434], [11.153, 12.513, 5.119], [12.574, 11.005, 7.992], [4.366, 9.196, 9.762], [11.734, 7.21, 12.138], [3.992, 1.36, 5.468], [7.271, 0.368, 13.718], [4.513, 3.442, 8.863], [6.985, 3.487, 11.484], [2.564, 12.154, 8.18], [6.834, 7.209, 2.482], [4.712, 9.5, 5.062], [4.724, 6.751, 7.472], [9.413, 5.518, 14.254], [7.844, 7.843, 10.634], [12.024, 10.687, 14.283], [4.004, 4.607, 3.704], [7.39, 13.447, 5.765], [13.847, 3.034, 1.621], [10.942, 7.739, 1.663], [5.856, 12.584, 10.399], [7.732, 8.129, 6.37], [4.665, 12.421, 13.702], [5.502, 8.723, 13.505], [9.896, 4.261, 6.717], [11.113, 0.634, 0.406], [1.531, 0.532, 14.201], [2.592, 13.082, 2.829], [3.031, 8.078, 2.055], [4.337, 6.044, 11.57], [8.237, 10.569, 0.886], [11.89, 0.973, 8.168], [11.987, 8.476, 5.07], [7.69, 2.397, 4.186], [10.513, 10.527, 11.072], [9.802, 14.195, 11.447], [0.581, 7.927, 7.55], [13.085, 4.57, 8.987], [11.229, 4.802, 3.575]]}}, "run_times": ["melt and quench on a learned NEP in LAMMPS, and an anneal on PET-MAD-S 1.6, 6 runs (98 to 102 atoms): 1,083 to 1,347 s each on 4 vCPUs (AMD EPYC).", "r²SCAN+rVV10 relaxation in VASP, 6 runs (98 to 102 atoms): 519 to 1,763 s each on 16 vCPUs (AMD EPYC, Intel Xeon).", "r²SCAN response to a field in VASP, 4 runs (98 to 102 atoms): 1,287 to 3,943 s each on 16 vCPUs (AMD EPYC, Intel Xeon).", "r²SCAN+rVV10 force constants in VASP, 4 runs (98 to 102 atoms): 393 to 670 s each on 16 vCPUs (AMD EPYC, Intel Xeon).", "r²SCAN+rVV10 elastic constants in VASP, 6 runs (98 to 102 atoms): 600 to 1,139 s each on 16 vCPUs (AMD EPYC, Intel Xeon).", "HSE06 levels in VASP, 4 runs (98 to 102 atoms): 195 to 234 s each on 16 vCPUs (Intel Xeon).", "r²SCAN optical spectrum in VASP, 4 runs (98 to 102 atoms): 426 to 495 s each on 16 vCPUs (Intel Xeon)."]}